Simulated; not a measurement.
{"formula": "PdPtS2", "space_group": "Pmmm", "property": "relaxed structure and formation energy", "method": {"name": "r²SCAN", "program": "our DFT code", "known_error": "On compounds other than oxides and halides in our tests, it missed measured formation enthalpies by 0.06 eV per atom and volumes by 1.6% on average. Its competing phases and elements may have used any of our builds. Put on one zero, their energies agreed within 0.13 meV per atom in nine of ten, but about one magnetic run in fifty ended in another state."}, "notes": ["A learned potential took the relaxation's first steps, and DFT finished it. No distortion of lower symmetry was looked for, except any that an order of spins or orbitals brings, so the crystal may be unstable against one.", "The values with spin–orbit coupling rest on a further run, with no atom moved. All the others leave it out. In our tests on six compounds, our DFT code and VASP differed by 0.01 eV per atom on average in the coupling's effect on the formation energy.", "The hull is built from a list of measured and predicted phases of these elements, in the same method. Most of those were relaxed by a learned potential and then loosely by DFT, which in a few left the potential's cell as it was.", "In our tests the cohesive energies of 22 transition metals missed by 0.4 eV per atom on average, and a compound carries its elements' errors in proportion.", "The formation energy is relative to fcc Pd (ferromagnetic in r²SCAN, unlike the real metal; the moments lower that metal by about 10 meV per Pd atom), fcc Pt and orthorhombic S₈.", "Our list of phases has no other structure of this formula, so none was compared.", "Its two gaps alone don't show whether spin–orbit coupling has inverted the bands."], "caution": "Some of these results are doubtful; see the notes after them.", "structure": {"cell": {"a": 3.497, "b": 3.496, "c": 6.142}, "sites": [["Pd", "1a", 0, 0, 0], ["Pt", "1h", 0.5, 0.5, 0.5], ["S", "2s", 0.5, 0, 0.2523]], "relaxed_in": "r²SCAN", "before_relaxation": {"source": "a calculated one from the Open Quantum Materials Database", "space_group": "Pmmm", "cell": {"a": 3.528, "b": 3.53, "c": 6.167}, "sites": [["Pd", "1a", 0, 0, 0], ["Pt", "1h", 0.5, 0.5, 0.5], ["S", "2s", 0.5, 0, 0.2527]]}}, "values": {"formation_energy_eV_per_atom": -0.503, "energy_above_hull_meV_per_atom": 3, "cohesive_energy_eV_per_atom": 4.43, "band_gap_eV": 0.2, "gap_is_direct": false, "least_direct_gap_eV": 0.25, "density_g_per_cm3": 8.08, "volume_Å3_per_atom": 18.78, "magnetic_order": "none", "formation_energy_with_spin_orbit_eV_per_atom": -0.49, "band_gap_with_spin_orbit_eV": 0.16, "least_direct_gap_with_spin_orbit_eV": 0.16, "dimensions_of_bonding": 3, "is_polar": false, "nearest_neighbours_Å": {"Pt–S": 2.32, "Pd–S": 2.34}, "neighbours": {"Pd": "4 S at 2.34 Å [PdS₄ square, angles 83 to 97°]", "Pt": "4 S at 2.32 Å [PtS₄ square, angles 82 to 98°]", "S": "2 Pt at 2.32 Å and 2 Pd at 2.34 Å"}, "shortest_distances_of_other_pairs_Å": {"Pd–Pd": 3.5, "Pt–Pt": 3.5, "Pd–Pt": 3.94}, "lowest_mixture_of_other_formulas": [{"formula": "PdS", "space_group": "P4_2/m", "share_of_atoms": 0.5, "formation_energy_eV_per_atom": -0.467, "structure_is_from": "the Materials Project"}, {"formula": "PtS", "space_group": "P4_2/mmc", "share_of_atoms": 0.5, "formation_energy_eV_per_atom": -0.546, "structure_is_from": "the Materials Project"}], "energy_above_that_mixture_meV_per_atom": 3}, "notes_on_the_results": {"notes": ["With a gap as narrow as this crystal's, r²SCAN can put the wrong valley lowest, as it does in Ge.", "Through its 4 S, Pd shares edges with 2 Pd, and corners with 8 Pt. Through its 4 S, Pt shares edges with 2 Pt, and corners with 8 Pd.", "The relaxed crystal is itself among the listed phases, one from OQMD.", "No moments survive from a start with parallel spins.", "The band gap is indirect, from the zone-boundary point k = (0, 0.5, 0) to the zone-boundary point k = (0.5, 0.5, 0). The least direct gap lies at the zone-boundary point k = (0.5, 0.5, 0). Here k is in the reciprocal axes of the conventional cell.", "In r²SCAN, a gap as narrow as this crystal's is often half the real one, or less."]}, "run_times": {"relaxation_and_ground_state": ["The learned potential PET-MAD, first guess at the structure, which DFT may not use (4 atoms): 10 s on 4 vCPUs (AMD EPYC).", "Our DFT code, r²SCAN single point, 6 runs (4 atoms): from 5 s (150 k-points, light settings) to 9 s (150 k-points, spin-polarised, light settings) on 4 vCPUs (AMD EPYC), summing to 41 s.", "Our DFT code, r²SCAN relaxation (4 atoms, 224 k-points, 5 steps): 19 s on 4 vCPUs (AMD EPYC).", "Our DFT code, r²SCAN single point with band energies, 3 runs (4 atoms, 280 k-points): from 6 s (bands at 27 k-points) to 10 s (bands at 284 k-points) on 4 vCPUs (AMD EPYC), summing to 22 s.", "Our DFT code, r²SCAN+SOC single point with band energies, 2 runs (4 atoms, 150 k-points): 8 s (bands at 12 k-points) and 11 s (with a search for the band edges over many further k-points) on 4 vCPUs (AMD EPYC).", "Together these used 7.4 vCPU-minutes."]}}